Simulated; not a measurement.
{"formula": "TlNiIO6", "space_group": "P312", "property": "orbital make-up of the electronic states", "method": {"name": "r²SCAN, with Löwdin's projections of the states", "program": "our DFT code", "known_error": "In our tests on 61 crystals, our DFT code and VASP agreed within 0.05 eV on a centre and 1 point on a share nine times in ten, but another choice of orbitals often changes a share by 10 to 60% of itself, and typically moves a centre by 0.1 eV, or by 0.3 for an early metal's d and 0.7 for a metal's p."}, "notes": ["Our DFT code projects the states on free atoms' orbitals, made orthogonal by Löwdin's method, and our own script averages over energy, so counts and shares are approximate.", "A shell's centre is the mean energy of the middle 80% of its filled states, over all its element's atoms, and its marks are the means around their 10% and 90% points. Its count includes its share of the bonds, so a formally empty shell has one too.", "What a shell has below the lowest energy that is counted, as in the 2s bands of N, O and F, is left out, so its count can be short.", "Energies are from the Fermi level, and states are counted down to −12 eV, or −17 for Tl 6s. A shell may have gaps between its marks, so its centre is a mean and needn't be a level. Weight in a distant band can pull a mark far out, and the centre too.", "Densities of states are of both spins, and are converged to about 5%, except beside narrow peaks and in dips. Those at the Fermi level are averaged over about 0.1 eV, so beside a steep edge they take in its tail.", "The rest of the states lies in shells that aren't named, such as most elements' outer s, or in no orbital, as between the atoms. Most metals' empty p shells aren't projected on, so their neighbours' counts and shares take in part of that weight.", "These states are calculated without spin–orbit coupling, which would split I 5p and Tl 6p.", "The remaining notes are on the crystal's structure and ground state.", "Without a U, r²SCAN can turn an insulating oxide or halide with moments into a metal.", "r²SCAN can give a metal moments that are too large, or that the real one lacks, and can choose the wrong order."], "caution": "Some of these results are doubtful; see the notes after them.", "structure": {"cell": {"a": 5.148, "c": 4.744}, "sites": [["Tl", "1a", 0, 0, 0], ["Ni", "1d", "1/3", "2/3", 0.5], ["I", "1f", "2/3", "1/3", 0.5], ["O", "6l", 0.3731, 0.0176, 0.7233]], "relaxed_in": "r²SCAN", "starting_structure": "a calculated one from the Alexandria database"}, "values": {"filled_shells": {"Tl 6s": {"electrons_per_atom": 0.8, "centre_eV": -6.45, "lower_mark_eV": -8.8, "upper_mark_eV": -2.4}, "Tl 6p": {"electrons_per_atom": 0.7, "centre_eV": -4.79, "lower_mark_eV": -7.5, "upper_mark_eV": -2.4}, "Ni 3d": {"electrons_per_atom": 8.2, "centre_eV": -1.55, "lower_mark_eV": -4.6, "upper_mark_eV": -0.2}, "I 5p": {"electrons_per_atom": 1.5, "centre_eV": -7.18, "lower_mark_eV": -8.5, "upper_mark_eV": -4.9}, "O 2p": {"electrons_per_atom": 4.9, "centre_eV": -3.61, "lower_mark_eV": -7.0, "upper_mark_eV": -1.3}}, "states_at_the_fermi_level_per_eV_per_atom": 0.068, "mean_states_per_eV_per_atom_in_ranges_from_the_fermi_level": {"−1.5 to 0 eV": 0.59, "−0.3 to 0 eV": 0.82, "0 to 0.3 eV": 0.016, "0 to 1.5 eV": 0.033}, "shares_at_the_fermi_level_percent": {"O 2p": 48, "Ni 3d": 47, "Tl 6s": 1, "the rest": 3}, "states_at_the_fermi_level_per_eV_per_atom_of_its_element": {"Tl 6s": 0.006, "Tl 6p": 0.003, "Ni 3d": 0.29, "I 5p": 0.002, "O 2p": 0.049}}, "ground_state": {"method": "r²SCAN", "program": "our DFT code", "energy_above_hull_meV_per_atom": 0, "magnetic_order": "antiferromagnetic", "kind_of_order_is_decided_in_this_method": false}, "repeats": [{"of": "the analysis of the shells", "report": ["Our own script projected VASP's r²SCAN states of our DFT code's structure on free atoms' orbitals, made orthogonal by Löwdin's method, so counts and shares are approximate.", "Filled states per atom, of the shells that this analysis covers, with their centre, and in brackets their mean energies around the 10% and the 90% mark: Tl 6s, 0.8 electrons at −6.43 eV (−8.83 to −2.40); Tl 6p, 0.6 electrons at −4.76 eV (−7.48 to −2.32); Ni 3d, 8.2 electrons at −1.53 eV (−4.53 to −0.22); I 5p, 1.5 electrons at −7.17 eV (−8.53 to −4.89); O 2p, 4.9 electrons at −3.59 eV (−7.00 to −1.29).", "Energies are from the Fermi level, and states are counted down to −12 eV, or −17 for Tl 6s. A shell may have gaps between its marks, and a little weight in a distant band can pull either one far out."]}, {"of": "the analysis of the Fermi level", "report": ["Our own script projected VASP's r²SCAN states of our DFT code's structure on free atoms' orbitals, made orthogonal by Löwdin's method, so counts and shares are approximate.", "States at the Fermi level, per eV and per atom of each element: Tl 6s 0.006, Tl 6p 0.003, Ni 3d 0.299, I 5p 0.002 and O 2p 0.050. So the states there are 1% Tl 6s, 48% Ni 3d, 48% O 2p and 3% in other orbitals.", "All the states, of both spins, per eV and atom: 0.070 at the Fermi level. Below it they average 0.831 over 0.3 eV and 0.594 over 1.5 eV, and above it 0.014 and 0.033. Averaged over about 0.1 eV, the curve that gives those means has 0.323 at its own Fermi level, so the figures at the Fermi level depend much on how the states are smeared and sampled.", "Within 1.5 eV of the Fermi level, and averaged over about 0.1 eV, that density is highest (1.13) at −0.35 eV, and stays above half of that from −0.58 to −0.03 eV. It is lowest (0.014) at +0.20 eV."]}], "notes_on_the_results": {"notes": ["Averaged over about 0.1 eV, the curve that gives the ranges' means has 0.314 at its own Fermi level, so the figures at the Fermi level depend much on how the states are smeared and sampled.", "Within 1.5 eV of the Fermi level the density of states, per eV and atom and averaged over about 0.1 eV, is highest (1.12) at −0.35 eV. It stays above half of that from −0.58 to −0.03 eV. Within 1.5 eV of the Fermi level it is lowest (0.014) at +0.20 eV.", "The remaining notes are on the crystal's structure and ground state.", "The magnetic order is undecided, since the lowest states are too close to rank with confidence."]}, "run_times": {"this_property": ["Our DFT code, r²SCAN single point with density of states (18 atoms, 224 k-points, 1,456-point k-mesh for the density of states, spin-polarised): 86 s on 16 vCPUs (AMD EPYC)."]}}